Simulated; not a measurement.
{"formula": "HfCu6Al6", "space_group": "Immm", "property": "Bader charges", "method": {"name": "r²SCAN, with Bader's analysis of the density", "program": "our DFT code", "known_error": "In our tests on over 100 crystals, our DFT code's and VASP's mean charges of an element differed by 0.01 e in the median, and by about 0.3 e at most, in perchlorates, where our DFT code's match a calculation with all the electrons."}, "notes": ["Sites are numbered by element in the order of the structure's list, and are given only where an element's atoms differ by 0.05 e or more.", "A Bader charge is not an oxidation state: in a salt it's usually smaller, and in an alloy it also counts how the atoms share the space.", "Our own script averages the atoms' charges, and gives any maximum of the density on a bond between two like atoms of a non-metal or metalloid to those atoms.", "Electrons between the atoms, as in an electride, count as an atom's unless the density has a maximum there.", "The values leave out spin–orbit coupling."], "structure": {"cell": {"a": 4.998, "b": 8.406, "c": 8.501}, "sites": [["Hf", "2a", 0, 0, 0], ["Cu", "4h", 0, 0.2649, 0.5], ["Cu", "8k", 0.25, 0.25, 0.25], ["Al", "4g", 0, 0.3436, 0], ["Al", "4i", 0, 0, 0.3438], ["Al", "4j", 0.5, 0, 0.1853]], "relaxed_in": "r²SCAN", "starting_structure": "a calculated one from the Alexandria database"}, "values": {"mean_charges_e": {"Hf": 1.3, "Cu": -1.17, "Al": 0.95}, "charges_of_unlike_sites_e": {"Cu1": -1.05, "Cu2": -1.22, "Al1": 0.78, "Al2": 0.99, "Al3": 1.09}, "mean_basin_volumes_Å3": {"Hf": 15.9, "Cu": 16.3, "Al": 10.8}}, "ground_state": {"method": "r²SCAN", "program": "our DFT code", "energy_above_hull_meV_per_atom": 0, "magnetic_order": "none"}, "run_times": {"this_property": ["Our DFT code, r²SCAN single point with Bader charges (13 atoms, 500 k-points): 22 s on 16 vCPUs (AMD EPYC)."]}}